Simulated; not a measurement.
{"formula": "Li4MnCr3O8", "space_group": "C2/m", "property": "effective masses", "method": {"name": "r²SCAN+U without spin–orbit coupling or phonons, as the bare bands' conductivity masses, averaged over each edge's carriers at 300 K", "program": "The DFT code and BoltzTraP2 26.3.1"}, "notes": ["A carrier's mass is the harmonic mean over directions.", "The distance to the next band is the least at one k-point, among the states within 0.1 eV of the edge.", "The moments are held in their order, which a real crystal may have lost at 300 K. Another order, even of nearly the same energy, can halve or double a heavy mass.", "Values are capped at 50 mₑ. A heavier mass is only rough, and the interpolation's noise can make it far too light.", "The calculated cell is nearly 8 copies of a smaller one. That folds the bands, so the next band can be the same one, brought from another wavevector.", "These masses can depend strongly on the U, and with the same U two codes differed by a quarter in one of our tests. Real carriers in such a crystal may hop as small polarons, which are left out.", "The remaining notes are on the crystal's structure and ground state.", "In our tests on oxides, the gap in r²SCAN with a U missed measured ones by 0.5 eV on average, and was about as often too wide as too narrow.", "r²SCAN+U can choose the wrong magnetic order, or give one to a crystal that really has none."], "caution": "Some of these results are doubtful; see the notes after them.", "structure": {"cell": {"a": 10.27, "b": 5.751, "c": 5.821, "beta": 124.77}, "sites": [["Li", "2a", 0, 0, 0], ["Li", "2b", 0, 0.5, 0], ["Li", "4f", 0.25, 0.25, 0.5], ["Mn", "2c", 0, 0, 0.5], ["Cr", "2d", 0, 0.5, 0.5], ["Cr", "4e", 0.25, 0.25, 0], ["O", "4i", 0.2584, 0, 0.7736], ["O", "4i", 0.2622, 0, 0.2505], ["O", "8j", 0.0117, 0.2437, 0.7431]], "relaxed_in": "r²SCAN+U (U = 1.7 eV on Mn and 1 eV on Cr)", "starting_structure": "a calculated one from the Materials Project"}, "values": {"electron_mass_mₑ": 4.1, "electron_masses_by_direction_mₑ": {"along b": 1.4, "at 23° from the normal to the ab plane": 33, "at 4° from [10−1]": "over 50"}, "electron_density_of_states_mass_mₑ": 8.5, "effective_density_of_conduction_states_at_300_K_per_cm3": 6.2e+20, "distance_to_the_next_conduction_band_of_its_spin_eV": 1.48, "hole_mass_mₑ": 10, "hole_masses_by_direction_mₑ": {"along b": 6.2, "along a": 8.0, "normal to the ab plane": "over 50"}, "hole_density_of_states_mass_mₑ": 13, "effective_density_of_valence_states_at_300_K_per_cm3": 1.2e+21, "distance_to_the_next_valence_band_of_its_spin_eV": 0.42}, "ground_state": {"method": "r²SCAN+U", "program": "dft", "energy_above_hull_meV_per_atom": 16, "magnetic_order": "antiferromagnetic"}, "notes_on_the_results": {"notes": ["Electrons: 1.42 mₑ along b, 32.6 at 23° from the normal to the ab plane and 240 at 4° from [10−1], with a harmonic mean of 4.07. Their density-of-states mass, with all bands and valleys, is 8.51 mₑ. At the edge's own wavevector, the next band of its spin lies 1.55 eV higher. Among the states within 0.1 eV of the edge, that vertical distance falls to about 1.48 eV.", "Holes: 6.15 mₑ along b, 8.01 along a and 490 normal to the ab plane, with a harmonic mean of 10.4. Their density-of-states mass, with all bands and valleys, is 13.0 mₑ. At the edge's own wavevector, the next band of its spin lies 0.54 eV lower. Among the states within 0.1 eV of the edge, that vertical distance falls to about 0.42 eV.", "The gap of these bands, 1.45 eV, is well under HSE06's, 2.99, but HSE06 can overstate the gaps of such compounds, so either may be the nearer.", "The remaining notes are on the crystal's structure and ground state.", "In its magnetic order, a distortion shifts atoms by up to 0.02 Å, which is averaged out in the structure that is given."], "on_the_method": {"known_error": "We have no test on magnets or on bands as narrow as its electrons' and holes', whose masses depend strongly on the functional and the U, and whose real carriers often hop as small polarons."}}, "run_times": {"this_property": ["r²SCAN+U single point with band energies, 5 runs (32 atoms, 160 k-points, spin-polarised): from 41 s (bands at 2 k-points) to 4.8 min (bands at 320 k-points) on 16 vCPUs (Intel Xeon), summing to 13 min.", "BoltzTraP2, band interpolation and Boltzmann transport (32 atoms, 6 bands, 295 irreducible k-points): 3 s on 4 vCPUs (AMD EPYC).", "Together these used 3.6 vCPU-hours."]}}